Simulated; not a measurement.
{"formula": "Cs7Cd3Br13", "space_group": "I4/mcm", "property": "refractive index and optical absorption", "method": {"name": "r²SCAN+rVV10 by independent particles, moved to HSE06's gap, without excitons, local fields, phonons or spin–orbit coupling", "program": "dft", "known_error": "In our tests on 54 crystals with direct gaps over 1.2 eV, it missed the refractive index measured below the gap by 3% on average, while Abbe numbers were about a quarter too high, and absorption near the edge was often only half the measured."}, "notes": ["The onsets rest on HSE06's gap, which is too narrow in such halides, and leave out excitons, which lower a real edge and so take back part of that error. In our tests on five, that gap lay from 1.5 eV under the measured edge of absorption to 0.3 above it.", "The remaining notes are on the crystal's structure and ground state.", "The gap of a halide in r²SCAN+rVV10 is typically 25 to 35% too narrow, by our tests."], "caution": "Some of these results are doubtful; see the notes after them.", "structure": {"cell": {"a": 17.774, "c": 11.175}, "sites": [["Cs", "4b", 0, 0.5, 0.25], ["Cs", "8h", 0.2129, 0.7129, 0], ["Cs", "16j", 0.202, 0, 0.25], ["Cd", "4c", 0, 0, 0], ["Cd", "8h", 0.3727, 0.8727, 0], ["Br", "4a", 0, 0, 0.25], ["Br", "16k", 0.0151, 0.6586, 0], ["Br", "16k", 0.1121, 0.8898, 0], ["Br", "16l", 0.1744, 0.6744, 0.2955]], "relaxed_in": "r²SCAN+rVV10", "starting_structure": "a calculated one from the Materials Project"}, "values": {"refractive_index_at_long_wavelengths": 1.76, "electronic_permittivity": 3.1, "refractive_index_at_589_nm": 1.8, "refractive_index_at_589_nm_by_polarisation": {"across c": 1.79, "along c": 1.81}, "birefringence_at_long_wavelengths": 0.019, "birefringence_at_589_nm": 0.021, "abbe_number": 29, "onset_of_direct_absorption_at_1_per_μm_eV": 4.34, "onset_above_band_gap_eV": 0.1, "onset_of_direct_absorption_at_10_per_μm_eV": 5.0, "direct_absorption_at_589_nm_per_μm": 0, "efficiency_of_an_ideal_solar_cell_0.5_μm_thick_by_direct_absorption_percent": 0.0}, "ground_state": {"method": "r²SCAN+rVV10", "program": "dft", "energy_above_hull_meV_per_atom": 9, "magnetic_order": "none"}, "notes_on_the_results": {"notes": ["Every transition is moved up by 0.61 eV, which makes the least direct gap 4.24 eV, as in HSE06. That is also its band gap.", "The transition across r²SCAN+rVV10's least direct gap, at Γ, is forbidden or nearly so: its Kane energy 2|p|²/m is under 0.01 eV. The first transition at that point whose mean Kane energy is 1 eV or more lies 0.06 eV higher.", "Some polarisation reaches 1 per μm at 4.32 eV, and at 4.51 eV all of them do, a spread of 0.19 eV. By axis, it is first reached at 4.32 eV across c and 4.51 eV along c.", "Up to 11 eV, the mean ε₂, smoothed by 0.1 eV, has peaks of 1.7 at 6.0 eV, 4.0 at 7.7 eV and 3.6 at 9.1 eV.", "Spin–orbit coupling, which is left out, narrows the band gap by 0.07 eV, and may move the onsets by as much."]}, "run_times": {"this_property": ["HSE06 single point with band energies (46 atoms, 3 k-points, bands at 4 k-points): 87 s on 32 vCPUs (Intel Xeon).", "r²SCAN+rVV10 single point with independent-particle optics (46 atoms, 3×3×3 k-mesh, 508 bands, k·p interpolation between the k-points): 74 s on 16 vCPUs (AMD EPYC).", "r²SCAN+rVV10 single point with independent-particle optics (46 atoms, 3×3×3 k-mesh, 1 k-point for the optics, 134 empty bands): 54 s on 16 vCPUs (AMD EPYC).", "Together these used 81 vCPU-minutes."]}}